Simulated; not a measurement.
{"formula": "CrTiV2O10", "space_group": "P-4m2", "property": "band gap under pressure", "method": {"name": "r²SCAN+rVV10, from cells of slightly less and more volume with the shape and atoms relaxed, at 0 K", "program": "dft", "known_error": "In our tests of r²SCAN on nine mostly stiff crystals without moments, the gap's dE/d ln V was on average 1.0 eV from the measured one and its dE/dP 7 meV per GPa, though a soft crystal's error per GPa can be many times that."}, "notes": ["Its molecules, chains or layers are only weakly bound to one another, so the modulus, and any slope per GPa, is rough.", "The remaining notes are on the crystal's structure and ground state.", "The gap in r²SCAN+rVV10 is typically 20 to 30% too narrow, by our tests."], "caution": "Some of these results are doubtful; see the notes after them.", "values": {"gap_slope_with_pressure_meV_per_GPa": -14.1, "gap_slope_with_log_volume_eV": 0.64, "least_direct_gap_slope_with_log_volume_eV": 0.64, "hydrostatic_bulk_modulus_GPa": 45.5}, "structure": {"cell": {"a": 6.54, "c": 4.124}, "sites": [["Cr", "1a", 0, 0, 0], ["Ti", "1b", 0.5, 0.5, 0], ["V", "2g", 0, 0.5, 0.1409], ["O", "2g", 0, 0.5, 0.7561], ["O", "4j", 0.2039, 0, 0.7701], ["O", "4k", 0.2672, 0.5, 0.243]], "relaxed_in": "r²SCAN+rVV10", "starting_structure": "a calculated one from the Materials Project"}, "ground_state": {"method": "r²SCAN+rVV10", "program": "dft", "energy_above_hull_meV_per_atom": 88, "band_gap_eV": 1.58, "magnetic_order": "none"}, "notes_on_the_results": {"notes": ["With 2% less and more volume (steps of 0.02 in ln V), and the shape and atoms relaxed, the pressure changes by +1.03 and −0.79 GPa, which is a bulk modulus of 45.5 GPa. Each 1% of volume changes a by 0.05% and c by 0.89%.", "The r²SCAN+rVV10 gap changes by −13 meV when squeezed and by +12 meV when stretched, so dE/d ln V is 0.64 eV and dE/dP is −14.1 meV per GPa.", "The gap stays direct, so the least direct gap has nearly the same slope.", "A slope of under 1 eV in the volume is within the method's error, so even its sign is unsure."]}, "run_times": {"this_property": ["r²SCAN+rVV10 relaxation in a fixed cell, 5 runs (14 atoms, 192 k-points): from 5 s (1 step) to 22 s (3 steps) on 16 vCPUs, summing to 73 s.", "r²SCAN+rVV10 single point with band energies, 2 runs (14 atoms, 48 k-points, bands at 58 k-points): 17 s each on 4 vCPUs (Intel Xeon).", "r²SCAN+rVV10 single point with band energies (14 atoms, 48 k-points, bands at 58 k-points): 5 s on 16 vCPUs (AMD EPYC).", "Together these used 23 vCPU-minutes."]}}